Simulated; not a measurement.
{"step": "Al(CH3)3* → Al(CH3)2* + CH3*", "covered_by": "O*, 10 in the cell, or 9.8 a nm²", "face": "Ru(0001)", "about": "Part of a network of reactions for the thermal atomic layer deposition of Ru on itself. The slab was cut from the crystal at rev-vdW-DF2's lattice (a = 2.711, c = 4.276 Å), and is 6.4 Å thick, with its lowest 50% of atoms held. In rev-vdW-DF2's tests of this slab with Cl, CO and an adatom, a finer k-mesh than the energies' moved an energy of adsorption by up to 0.01 eV (0.5%), a wider cell (where the site was the same) by 0.01 eV (0.6%), and more held layers by 0.07 eV (3.3%), where the percentages are of those energies' mean size.", "method": "Plane-wave PAW DFT in our DFT code. rev-vdW-DF2 made the structures and vibrations, from starts that learned potentials proposed, and r²SCAN+rVV10, optB88-vdW and RPBE are single points on those structures. optB88-vdW is close kin to rev-vdW-DF2, so their agreement shows little. RPBE has no dispersion, so it binds large fragments too weakly, to the slab and to each other. A star marks what is adsorbed. Energies are electronic, with no zero-point energy unless they say so. PET-MAD ran with D3 dispersion. The slab is Ru64, with its lowest 32 atoms held, in a cell of 1.02 nm² by 25 Å, with a dipole correction. Its k-mesh is 2×2 shifted for structures and 3×3 shifted for energies, which are extrapolated from a Gaussian smearing of 0.2 eV. Each energy had a search for lower electronic states. rev-vdW-DF2's also tested for a magnet, and the other methods have spin only where it found one. In a bond or a structure the slab's atoms are marked (s) and the layer's (l), and z is from the slab's highest atom under the layer alone. Atoms count as bonded within 1.22 times the sum of their covalent radii plus 0.1 Å, and hollows of different stacking aren't told apart. Wavenumbers are with the slab held still, so by the reduced mass the stretch of a bond to one of its atoms is too low, by up to about half where that atom is much the lighter. The layer is held still too, so the stretch of a heavy atom's bond to one of its light atoms can be several times too low. The layer's copies are spectators, and whatever the equation names is added to them. Every structure has that same count, which stay whole on the slab but are arranged anew, and its energy is taken against the layer alone, as its own search arranged it, which needn't be the lowest way. What is added can squeeze the spectators into the rest of a small cell, which can cost more than on a wide face at this coverage. Only a metal atom that is added, bare or in a complex, may bond to spectators, and not if one of its ligands is their like. Any other bond to one counts as another species, and so as another step. Whether such a layer would form, or last at a process's temperature, isn't tested here. Each reactant and product is at its lowest found, in a cell of its own with the whole layer. But Al(CH3)3* was sought by landing the free molecule, so a lower form may lie behind a barrier. A path may pass through such a form, and the values still count from the given one.", "the_layer_alone_in_rev-vdW-DF2": {"copies_by_their_bonds": {"O to 3 Ru": 10}}, "search": "The learned potential PET-MAD began 18 scans and 40 guesses with the bonds half made, tried tops in 80 further arrangements of the spectators, and refined the lowest. DFT tried 2 of its lowest paths, and a lower one may exist. Moves between sites, of the spectators too, are taken to be faster than the step.", "known_errors": ["Against 15 barriers of small molecules on Ru, Rh, Ir and NiAl, derived from measurements (three are those of functionals that match molecular beams, one of them RPBE), the mean absolute error was 0.41 eV (46% of the mean size) in rev-vdW-DF2, 0.50 (55%) in r²SCAN+rVV10, 0.35 (39%) in optB88-vdW and 0.16 (18%) in RPBE. On average rev-vdW-DF2 put the 7 from the gas 0.56 eV (77%) too low, the 5 splittings on the surface 0.29 eV (31%) too low and the 3 recombinations 0.28 eV (22%) too high. In rev-vdW-DF2, 29 differences between them of over 0.2 eV (0.87 on average) were 58% off, and 86% had the right sign. So rev-vdW-DF2 missed our pass mark (0.2 eV and 25%, with differences under 50% off and 85% right in sign). RPBE met it. Trends between faces are barely tested. No measured case had a halogen, a precursor or a large ligand, or was on Mo or a silicide.", "In all 26 whole reactions that were checked against tabulated enthalpies (of metal halides, carbonyls and RuO₄), all four methods put the way from the gaseous precursor to the film too far uphill, by a mean 1.6 to 1.9 eV a molecule (47% to 57% of the mean size). Their spread doesn't show this error, and how it's shared among the steps is unknown.", "That check is of clean faces. Among spectators only two values were checked, water's binding among O on Ru and CO's barrier to burning among O on Rh (with 0.44 of a layer, against the measured 0.5), and the mean absolute error was 0.18 eV (20% of the mean size) in rev-vdW-DF2, 0.33 (37%) in r²SCAN+rVV10, 0.18 (21%) in optB88-vdW and 0.27 (30%) in RPBE. These are too few for a pass.", "A lower arrangement may exist. A fragment that is no step's reactant has seldom had such a start.", "Of 161 random states and tops on covered faces, a search twice as long from another seed found one lower by over 0.1 eV for 29 (18%), by 1.12 eV at most, and only a higher one for 25. It found one for 1 of the 2 that had none.", "In 14 random cases with no spin in the narrower cells, VASP's r²SCAN+rVV10 gave the saddles' heights over their two ends within 0.008 eV of this program's on average (1.0% of their mean size), and 0.04 eV at worst."], "outcome": "On the lowest proposed path DFT found no saddle, and its start relaxed straight to the products. The top is no stationary point: DFT relaxed it with its reacting coordinates held where PET-MAD's path was highest, and with springs on any other bond within the adsorbate that was about to part.", "in_rev-vdW-DF2": {"apart": {"Al(CH3)3*": "Al to 3 Ru; C to 1 Ru (×2)"}, "along_the_path": {"top": {"eV_against_the_top_on_the_structures_mesh": 0.0, "parting_Al1–C10_Å": 2.16, "bonded": "C to 1 Ru; Al to a spectator's O"}, "after": {"eV_against_the_top_on_the_structures_mesh": -0.92, "parting_Al1–C10_Å": 4.74, "bonded": "Al to 1 Ru; C to 1 Ru; Al to a spectator's O (×2)"}}, "at_the_top": {"bonds_to_the_slab_Å": {"C10–Ru(s)": [2.44]}, "own_bonds_Å": {"Al1–C2": 1.96, "Al1–C6": 1.97, "Al1–C10": 2.16}, "bader_charge_e": 0.49, "bader_charges_e": {"Al1": 2.31, "C2": -0.71, "C6": -0.71, "C10": -0.64}, "work_function_eV": {"the_layer_alone": 6.38, "with_it": 5.96}, "wavenumbers_cm-1": "387i 45 68 76 82 90 149 156 188 188 229 267 338 487 573 582 592 658 660 710 752 784 1159 1168 1236 1372 1392 1398 1398 1410 2922 2923 2934 2987 2988 3020 3022 3111 3126", "to_the_nearest_spectators_Å": ["Al1–O(l) 1.92", "H12–O(l) 2.07", "H13–O(l) 2.08"], "structure_Å": "Al1 0.00 0.00 3.19; C2 -1.70 -0.52 4.02; H3 -1.83 -1.62 3.92; H4 -1.69 -0.29 5.09; H5 -2.59 -0.05 3.57; C6 1.72 -0.51 3.99; H7 1.79 -1.61 4.03; H8 1.78 -0.15 5.03; H9 2.61 -0.13 3.46; C10 -0.03 1.98 2.32; H11 0.07 2.89 2.91; H12 0.90 1.63 1.85; H13 -1.05 1.73 2.01; Ru(s) -0.04 2.33 -0.10; O(l) -0.01 -0.74 1.41; O(l) 2.63 0.78 1.10; O(l) -2.63 0.73 1.11"}}, "notes": ["On the clean face's lowest proposed path DFT found no saddle, as it only falls towards the products, so there is no top to compare.", "Where a top lies below the reactants or the products, the barrier is only the rise to the higher of those.", "In RPBE the reactant lies above the free molecule at this structure, so barriers and rates from that state mean little there."], "doubts": ["The barrier to getting through the layer from the gas has no estimate here, and may be what limits this step.", "Some of these results are doubtful; see the notes after them."], "notes_on_the_results": {"doubts": ["In rev-vdW-DF2 1 of 5 starts of Al(CH3)3* didn't stay as they were. The lowest of those became Al(CH3)2* + CH3*, 0.99 eV below the given state, which may be short-lived.", "In rev-vdW-DF2 2 of 5 starts of Al(CH3)3* on the clean face didn't stay as they were. The lowest of those became Al(CH3)* + 2 CH3*, 0.56 eV below the given state, which may be short-lived.", "Another path has a saddle in rev-vdW-DF2, at +0.60 eV from this top."]}, "run_times": ["a search for a fragment's layers with the learned potential PET-MAD (82 atoms): 707 s on 16 vCPUs (AMD EPYC).", "anneals by molecular dynamics, and relaxations with a learned potential, and not DFT (74 atoms): 107 s on one shared H100.", "relaxations with a learned potential, and not DFT (74 atoms): 1 s on one shared H100.", "rev-vdW-DF2 relaxation of a slab in our DFT code, 4 runs (74 atoms): 36 to 42 s each on 16 vCPUs (AMD EPYC).", "rev-vdW-DF2 single point on a slab in our DFT code, with a search for lower electronic states, 4 runs (74 to 87 atoms): 19 to 330 s each on 16 vCPUs (AMD EPYC).", "a search for a fragment's poses with the learned potential PET-MAD (77 atoms): 966 s on 16 vCPUs (Intel Xeon).", "a search for a step's saddles with the learned potential PET-MAD, 2 runs (77 to 87 atoms): 1,074 to 3,790 s each on 16 vCPUs (Intel Xeon).", "a search for a fragment's poses among spectators with the learned potential PET-MAD (87 atoms): 1,041 s on 16 vCPUs (Intel Xeon).", "rev-vdW-DF2 search for a saddle and its ends in our DFT code, with the learned potential PET-MAD choosing the steps (87 atoms): 1,474 s on 16 vCPUs (AMD EPYC).", "r²SCAN+rVV10 single point on a slab in our DFT code, with a search for lower electronic states, 2 runs (74 to 87 atoms): 116 to 159 s each on 16 vCPUs (AMD EPYC).", "optB88-vdW single point on a slab in our DFT code, with a search for lower electronic states, 2 runs (74 to 87 atoms): 38 to 67 s each on 16 vCPUs (AMD EPYC).", "RPBE single point on a slab in our DFT code, with a search for lower electronic states, 2 runs (74 to 87 atoms): 33 to 102 s each on 16 vCPUs (AMD EPYC, Intel Xeon).", "rev-vdW-DF2 force constants of an adsorbate by finite differences in our DFT code, 3 runs (87 atoms): 394 to 833 s each on 16 vCPUs (AMD EPYC, Intel Xeon)."]}